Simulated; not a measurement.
{"formula": "CsLuGeSe3", "space_group": "P2_1/m", "property": "relaxed structure and formation energy", "method": {"name": "r²SCAN+rVV10", "program": "dft"}, "notes": ["A learned potential took the relaxation's first steps, and DFT finished it. No distortion of lower symmetry was looked for, except any that an order of spins or orbitals brings, so the crystal may be unstable against one.", "The hull is built from a list of measured and predicted phases of these elements, in the same method. Most of those were relaxed by a learned potential and then loosely by DFT, which in a few left the potential's cell as it was.", "A label such as Se1 counts that element's sites, in the structure's order.", "The formation energy is relative to bcc Cs, hcp Lu (ferromagnetic in r²SCAN+rVV10, unlike the real metal; the moments lower that metal by about 25 meV per Lu atom), diamond Ge and trigonal Se.", "Our list of phases has no other structure of this formula, so none was compared.", "The gap in r²SCAN+rVV10 is typically 20 to 30% too narrow, by our tests."], "values": {"formation_energy_eV_per_atom": -1.413, "energy_above_hull_meV_per_atom": 15, "cohesive_energy_eV_per_atom": 4.34, "band_gap_eV": 1.2, "gap_is_direct": false, "least_direct_gap_eV": 1.27, "density_g_per_cm3": 5.48, "volume_Å3_per_atom": 31.17, "magnetic_order": "none", "dimensions_of_bonding": 3, "is_polar": false, "nearest_neighbours_Å": {"Ge–Se": 2.44, "Lu–Se": 2.76, "Cs–Se": 3.58}, "neighbours": {"Cs": "7 Se at 3.58 to 3.79 Å and 1 Ge at 3.66 Å", "Lu": "6 Se at 2.76 to 2.84 Å [LuSe₆ octahedron]", "Ge": "3 Se (1 at 2.44 and 2 at 2.63 Å) and 2 Ge at 2.92 Å [GeSe₃, with angles of 98 and 99°]", "Se1": "1 Ge at 2.44 Å, 2 Lu at 2.83 Å and 2 Cs at 3.65 Å", "Se2": "3 Lu (1 at 2.76 and 2 at 2.77 Å) and 2 Cs at 3.58 Å", "Se3": "2 Ge at 2.63 Å, 1 Lu at 2.84 Å and 3 Cs (1 at 3.70 and 2 at 3.79 Å)"}, "shortest_distances_of_other_pairs_Å": {"Lu–Ge": 3.71, "Lu–Lu": 3.9, "Cs–Cs": 3.98}, "lowest_mixture_of_other_formulas": [{"formula": "CsLu3Se5", "space_group": "Pnma", "share_of_atoms": 0.5, "formation_energy_eV_per_atom": -2.071, "structure_is_by_analogy": true}, {"formula": "CsGeSe2", "space_group": "Pnma", "share_of_atoms": 0.444, "formation_energy_eV_per_atom": -0.883, "structure_is_from": "Alexandria"}, {"formula": "Ge", "share_of_atoms": 0.056}], "energy_above_that_mixture_meV_per_atom": 15}, "structure": {"cell": {"a": 9.043, "b": 3.983, "c": 11.304, "beta": 113.27}, "sites": [["Cs", "2e", 0.228, 0.25, 0.2746], ["Lu", "2e", 0.6283, 0.25, 0.1552], ["Ge", "2e", 0.1262, 0.25, 0.5576], ["Se", "2e", 0.1303, 0.25, 0.7748], ["Se", "2e", 0.6031, 0.25, 0.9036], ["Se", "2e", 0.6736, 0.25, 0.4181]], "relaxed_in": "r²SCAN+rVV10", "before_relaxation": {"source": "a calculated one from the Open Quantum Materials Database", "space_group": "P2_1/m", "cell": {"a": 9.205, "b": 4.042, "c": 11.414, "beta": 112.53}, "sites": [["Cs", "2e", 0.2268, 0.25, 0.272], ["Lu", "2e", 0.6298, 0.25, 0.1528], ["Ge", "2e", 0.1287, 0.25, 0.5638], ["Se", "2e", 0.1331, 0.25, 0.7825], ["Se", "2e", 0.5963, 0.25, 0.9001], ["Se", "2e", 0.6753, 0.25, 0.4142]]}}, "notes_on_the_results": {"notes": ["Through its 6 Se, Lu shares edges with 4 Lu and 2 Ge. Through its 3 Se, Ge shares edges with 2 Lu, and corners with 2 Ge (Ge–Se–Ge 98°). That count leaves out Cs.", "No moments survive from a start with parallel spins.", "The band gap is indirect, from a point near k = (0.04, 0.09, −0.05) to Γ. At their nearest, the two edges' k-points lie 0.15 Å⁻¹ apart. The least direct gap lies at Γ. Here k is in the reciprocal axes of the conventional cell."], "on_the_method": {"known_error": "On compounds with a large volume per atom in our tests, it missed measured formation enthalpies by 0.06 eV per atom and volumes by 1.7% on average. Its competing phases and elements may have used any of our builds. Put on one zero, their energies agreed within 0.13 meV per atom in nine of ten, but about one magnetic run in fifty ended in another state."}}, "run_times": {"relaxation_and_ground_state": ["The learned potential PET-MAD, first guess at the structure, which DFT may not use (12 atoms): 15 s on 4 vCPUs (Intel Xeon).", "r²SCAN+rVV10 single point (12 atoms, 30 k-points, spin-polarised): 20 s on 4 vCPUs (Intel Xeon).", "r²SCAN+rVV10 single point (12 atoms, 120 k-points): 14 s on 16 vCPUs (Intel Xeon).", "r²SCAN+rVV10 relaxation (12 atoms, 30 k-points, 6 steps): 15 s on 16 vCPUs (Intel Xeon).", "r²SCAN+rVV10 single point with band energies, 3 runs (12 atoms, 30 k-points): from 10 s (bands at 35 k-points) to 12 s (bands at 30 k-points) on 16 vCPUs, summing to 34 s.", "Together these used 19 vCPU-minutes."]}}